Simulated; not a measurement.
{"formula": "LaRhPdGe2", "space_group": "P4/nmm", "property": "optical response and colour of a metal", "method": {"name": "r²SCAN", "program": "dft", "known_error": "In our tests on 21 metals, its reflectance near 633 nm missed the measured one by 4 percentage points in the median, but by 19 to 28 in copper, TiN and AuAl₂, and in an earlier test by 38 in VN."}, "notes": ["The spectrum is that of independent particles, without local fields or spin–orbit coupling. The free electrons' damping isn't calculated, but taken as 0.1 eV. The transitions between bands are smeared by 0.1 eV, and their lifetimes, which would smooth peaks and dips, are left out.", "A reflectance is a flat surface's at normal incidence, and the colour is that of its mirror reflection in daylight. They and ε are means over polarisations. The film is free-standing and has that mean ε, and the sunlight is AM1.5G. The sphere is far smaller than the wavelength, and a value for a range is a mean over photon energy.", "r²SCAN misplaces the f levels of La, so the transitions from or to them are unreliable.", "The lowest plasmon is taken as the first energy at which ε₁ rises through zero with an ε₂ under 2, or under 5 if that zero is sharp. The strongest peak of energy loss can lie far higher. Over 8 eV ε₁ often grazes zero, so the plasmon can be many eV wide, and another zero could have counted. Its energy hasn't been tested against measurement."], "caution": "The crystal's structure or ground state is in some doubt; see the notes after the results.", "values": {"unscreened_plasma_energy_of_free_electrons_eV": 4.08, "least_unscreened_plasma_energy_over_polarisations_eV": 2.06, "polarisation_of_plasmon_and_onset": "across c", "lowest_plasmon_eV": 13.62, "interband_onset_eV": null, "reflectance_percent": {"450 nm": 46, "550 nm": 49, "633 nm": 51, "650 nm": 52}, "permittivity_at_633_nm": {"ε1": -1.8, "ε2": 16}, "interband_ε2": {"0.5 eV": 47, "0.75 eV": 50, "1 eV": 31, "1.25 eV": 26, "1.5 eV": 20, "2 eV": 16, "3 eV": 9.5, "5 eV": 7.8}, "plasmonic_quality_−ε1/ε2_at_633_nm": 0.11, "colour_CIELAB": {"L*": 76, "a*": 1, "b*": 3, "C*": 3}, "sunlight_absorbed_by_an_opaque_piece_percent": 43, "daylight_through_a_10_nm_film_percent": 31, "width_of_hyperbolic_range_eV": 0.0, "absorption_of_a_small_sphere_in_water_um2_per_um3": {"400 to 700 nm": 20, "700 to 1350 nm": 6.3}, "mean_interband_ε2_from_800_to_2500_nm": 34}, "structure": {"origin_choice": 2, "cell": {"a": 4.28, "c": 10.367}, "sites": [["La", "2c", 0.25, 0.25, 0.2533], ["Rh", "2a", 0.75, 0.25, 0], ["Pd", "2c", 0.25, 0.25, 0.6324], ["Ge", "2b", 0.75, 0.25, 0.5], ["Ge", "2c", 0.25, 0.25, 0.8768]], "relaxed_in": "r²SCAN", "starting_structure": "a calculated one from the Materials Project"}, "ground_state": {"method": "r²SCAN", "program": "dft", "energy_above_hull_meV_per_atom": 2, "magnetic_order": "none"}, "notes_on_the_results": {"notes": ["The free electrons' plasma energy is 4.08 eV (4.8 across c and 2.1 along c). The plasmon is given for light polarised across c, where the crystal conducts best. That polarisation's ε₁ first rises through zero at 3.36 eV, but with an ε₂ of 8.7 that is too damped to count as a plasmon. The lowest zero that is sharp, or has little loss, is the plasmon at 13.62 eV.", "For light polarised across c, the ε₂ of the transitions between bands is already over 1 at 0.3 eV, the lowest energy that is looked at, so no onset is given. A clear window, in which it stays under 1 just above the plasmon, is looked for only where the plasmon lies under 5 eV.", "At 633 nm, by axis, ε is −3.6 + 18i across c and 1.8 + 11i along c. Depending on the polarisation, it reflects 56% across c and 42% along c, a contrast of 14 points.", "The absorption of a small sphere of it in water has no strong, clear peak between 0.5 and 5 eV, but rises to 57 μm² per μm³ by 5 eV. The sphere's plasmon needs ε₁ near −3.5 and a small ε₂.", "From 1.85 eV to 3.35 eV, ε₁ is negative for one polarisation and positive for another, and that is the widest of several such stretches. But to count as hyperbolic it has to be larger in size than ε₂ in both, and no such range is 0.05 eV wide. Within that stretch it comes nearest at 2.64 eV, where ε is −4.7 + 12i across c and 4.3 + 11i along c.", "The remaining notes are on the crystal's structure and ground state.", "Learned potentials relaxed some other structures of this formula and put them higher, and DFT didn't calculate them, so one may still be lower."]}, "run_times": {"this_property": ["r²SCAN single point with independent-particle optics (10 atoms, 294 k-points, 147-point k-mesh for the optics, 176 bands, k·p interpolation between the k-points): 2.0 min on 4 vCPUs (AMD EPYC)."]}}